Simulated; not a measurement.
{"formula": "CaLaMn2O6", "space_group": "Pmn2_1", "property": "electric field gradients and quadrupole couplings", "method": {"name": "r²SCAN+U (U = 1.7 eV on Mn)", "program": "dft", "known_error": "In our tests on 74 crystals, none a known magnet or with a U, 83 quadrupole couplings lay typically 10% from the measured ones, but small ones can be far off, and in four salts with nearly degenerate d orbitals Fe's Mössbauer splittings were mostly 1.6 to 3 times too large."}, "notes": ["The gradients are those of the magnetic state, whose order, uneven filling of the orbitals or slight distortion can give a site a gradient or an asymmetry that the structure's symmetry forbids.", "The remaining notes are on the crystal's structure and ground state.", "r²SCAN+U can choose the wrong magnetic order, or give one to a crystal that really has none."], "caution": "Some of these results are doubtful; see the notes after them.", "values": {"sites": null}, "structure": {"cell": {"a": 7.64, "b": 5.427, "c": 5.423}, "sites": [["Ca", "2a", 0, 0.216, 0], ["La", "2a", 0, 0.729, 0.4889], ["Mn", "4b", 0.2495, 0.2507, 0.4926], ["O", "2a", 0, 0.2586, 0.563], ["O", "2a", 0, 0.7632, 0.9339], ["O", "4b", 0.2131, 0.4682, 0.211], ["O", "4b", 0.2188, 0.9743, 0.2678]], "relaxed_in": "r²SCAN+U (U = 1.7 eV on Mn)", "starting_structure": "a calculated one from the Alexandria database"}, "ground_state": {"method": "r²SCAN+U", "program": "dft", "energy_above_hull_meV_per_atom": 0, "magnetic_order": "ferromagnetic"}, "notes_on_the_results": {"notes": ["The gradients are for atoms at rest. Vzz is the tensor's principal value of largest size, in 10²¹ V/m², and η its asymmetry. C_Q is the size of eQVzz/h, for ⁵⁵Mn, which has spin 5/2 and Q = +330 mb (Stone, IAEA, INDC(NDS)-0833, 2021). A site's number counts its element's sites in the structure's order. None is given as a value, since a gradient at Mn didn't settle.", "The gradient at Mn didn't settle, since its Vzz of about +0.16 changes by 0.09 on a coarser mesh of k-points.", "Vzz at other sites: Ca −1.91, La −9.20, O1 +9.16, O2 +9.28, O3 +9.25, O4 +9.31.", "At another element's site that isn't called unsure, a coarser mesh of k-points may change the gradient by up to a quarter, or by 0.04 × 10²¹ V/m² where it is small.", "The remaining notes are on the crystal's structure and ground state.", "The electrons with a U may settle in several states, and this is the lowest that a search found in this cell.", "The crystal comes out as a metal with its U, which suits insulators: a U favours moments, and an order of charges or orbitals that would open a gap can be missed."]}, "run_times": {"this_property": ["r²SCAN+U single point with electric field gradients, 2 runs (20 atoms, spin-polarised): 64 s (392 k-points) and 1.9 min (840 k-points) on 16 vCPUs (AMD EPYC)."]}}